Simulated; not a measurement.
{"series": "The cleavage of L1₂ Al3Sc", "what_changes": "the plane", "about": "These values are gathered from the members' own records, and the series may have further members that aren't given here. A pair of members is compared in the methods that have both. The methods disagree on it if two put it in opposite orders, each by more than any stated margin, and it's otherwise too close to tell if one is within that margin. Signs are counted likewise. A percentage is null where the mean size is within the margin. Agreement between methods doesn't show that they're right.", "quantities": [{"quantity": "the lowest relaxed work of separation, in J/m²", "methods_and_checks": ["The work of separation is the energy to part the crystal at a cut, per unit area, and so is the sum of the two new faces' energies. The rigid one moves the two sides apart with no atom relaxed, and the traction is its slope with the opening. r²SCAN relaxed a member in VASP 6.6.1 (a patched build), and any other functional is a single point on its structures, strained to its own lattice but for HSE06 and r²SCAN+rVV10. The main method missed its check against published measurements, most of them taken from abstracts or at second hand: Griffith's toughness was off by 64% (1.3 MPa√m) at the median of 12 measured planes of metallic crystals, and too low in 9, as plastic flow adds to the real one, and the order was right in 60% of the pairs whose measurements differ by over 30%. The plane of lowest toughness was one that is seen to cleave most readily in 36 of 47 crystals."], "members": [{"member": "(1 0 0)", "r2SCAN": 2.89, "PBEsol": 2.98, "RPBE": 2.42, "r2SCAN+rVV10": 3.2}, {"member": "(1 1 0)", "r2SCAN": 3.14, "PBEsol": 3.26, "RPBE": 2.65, "r2SCAN+rVV10": 3.46}, {"member": "(1 1 1)", "r2SCAN": 2.71, "PBEsol": 2.8, "RPBE": 2.21, "r2SCAN+rVV10": 3.03}], "agreement": {"margin": 0.03, "all methods": {"on_each_member's_sign": {"agree": 3, "disagree": 0}, "on_each_pair's_order": {"agree": 3, "disagree": 0}}, "PBEsol against r2SCAN": {"on_each_member's_sign": {"agree": 3, "disagree": 0}, "on_each_pair's_order": {"agree": 3, "disagree": 0}, "mean_difference": 0.1, "mean_absolute_difference_as_percent_of_the_mean_size": 3.4, "mean_absolute_difference_in_changes_between_members_as_percent_of_their_mean_size": 7.0}, "RPBE against r2SCAN": {"on_each_member's_sign": {"agree": 3, "disagree": 0}, "on_each_pair's_order": {"agree": 3, "disagree": 0}, "mean_difference": -0.487, "mean_absolute_difference_as_percent_of_the_mean_size": 16.7, "mean_absolute_difference_in_changes_between_members_as_percent_of_their_mean_size": 7.0}, "r2SCAN+rVV10 against r2SCAN": {"on_each_member's_sign": {"agree": 3, "disagree": 0}, "on_each_pair's_order": {"agree": 3, "disagree": 0}, "mean_difference": 0.317, "mean_absolute_difference_as_percent_of_the_mean_size": 10.9, "mean_absolute_difference_in_changes_between_members_as_percent_of_their_mean_size": 2.3}}}, {"quantity": "the rigid work of separation, in J/m²", "methods_and_checks": ["The work of separation is the energy to part the crystal at a cut, per unit area, and so is the sum of the two new faces' energies. The rigid one moves the two sides apart with no atom relaxed, and the traction is its slope with the opening. r²SCAN relaxed a member in VASP 6.6.1 (a patched build), and any other functional is a single point on its structures, strained to its own lattice but for HSE06 and r²SCAN+rVV10. The main method missed its check against published measurements, most of them taken from abstracts or at second hand: Griffith's toughness was off by 64% (1.3 MPa√m) at the median of 12 measured planes of metallic crystals, and too low in 9, as plastic flow adds to the real one, and the order was right in 60% of the pairs whose measurements differ by over 30%. The plane of lowest toughness was one that is seen to cleave most readily in 36 of 47 crystals."], "members": [{"member": "(1 0 0)", "r2SCAN": 2.92, "PBEsol": 3.0, "RPBE": 2.45, "r2SCAN+rVV10": 3.23}, {"member": "(1 1 0)", "r2SCAN": 3.27, "PBEsol": 3.37, "RPBE": 2.77, "r2SCAN+rVV10": 3.59}, {"member": "(1 1 1)", "r2SCAN": 2.84, "PBEsol": 2.93, "RPBE": 2.34, "r2SCAN+rVV10": 3.15}], "agreement": {"margin": 0.03, "all methods": {"on_each_member's_sign": {"agree": 3, "disagree": 0}, "on_each_pair's_order": {"agree": 3, "disagree": 0}}, "PBEsol against r2SCAN": {"on_each_member's_sign": {"agree": 3, "disagree": 0}, "on_each_pair's_order": {"agree": 3, "disagree": 0}, "mean_difference": 0.09, "mean_absolute_difference_as_percent_of_the_mean_size": 3.0, "mean_absolute_difference_in_changes_between_members_as_percent_of_their_mean_size": 4.7}, "RPBE against r2SCAN": {"on_each_member's_sign": {"agree": 3, "disagree": 0}, "on_each_pair's_order": {"agree": 3, "disagree": 0}, "mean_difference": -0.49, "mean_absolute_difference_as_percent_of_the_mean_size": 16.3, "mean_absolute_difference_in_changes_between_members_as_percent_of_their_mean_size": 7.0}, "r2SCAN+rVV10 against r2SCAN": {"on_each_member's_sign": {"agree": 3, "disagree": 0}, "on_each_pair's_order": {"agree": 3, "disagree": 0}, "mean_difference": 0.313, "mean_absolute_difference_as_percent_of_the_mean_size": 10.4, "mean_absolute_difference_in_changes_between_members_as_percent_of_their_mean_size": 2.3}}}, {"quantity": "the peak of the rigid traction, in GPa", "methods_and_checks": ["The work of separation is the energy to part the crystal at a cut, per unit area, and so is the sum of the two new faces' energies. The rigid one moves the two sides apart with no atom relaxed, and the traction is its slope with the opening. r²SCAN relaxed a member in VASP 6.6.1 (a patched build), and any other functional is a single point on its structures, strained to its own lattice but for HSE06 and r²SCAN+rVV10. The main method missed its check against published measurements, most of them taken from abstracts or at second hand: Griffith's toughness was off by 64% (1.3 MPa√m) at the median of 12 measured planes of metallic crystals, and too low in 9, as plastic flow adds to the real one, and the order was right in 60% of the pairs whose measurements differ by over 30%. The plane of lowest toughness was one that is seen to cleave most readily in 36 of 47 crystals."], "members": [{"member": "(1 0 0)", "r2SCAN": 21.7, "PBEsol": 20.8, "RPBE": 18.3, "r2SCAN+rVV10": 22.1}, {"member": "(1 1 0)", "r2SCAN": 20.0, "PBEsol": 19.3, "RPBE": 16.8, "r2SCAN+rVV10": 20.4}, {"member": "(1 1 1)", "r2SCAN": 19.0, "PBEsol": 18.8, "RPBE": 16.3, "r2SCAN+rVV10": 19.6}], "agreement": {"margin": 0.3, "all methods": {"on_each_member's_sign": {"agree": 3, "disagree": 0}, "on_each_pair's_order": {"agree": 3, "disagree": 0}}, "PBEsol against r2SCAN": {"on_each_member's_sign": {"agree": 3, "disagree": 0}, "on_each_pair's_order": {"agree": 3, "disagree": 0}, "mean_difference": -0.6, "mean_absolute_difference_as_percent_of_the_mean_size": 3.0, "mean_absolute_difference_in_changes_between_members_as_percent_of_their_mean_size": 25.9}, "RPBE against r2SCAN": {"on_each_member's_sign": {"agree": 3, "disagree": 0}, "on_each_pair's_order": {"agree": 3, "disagree": 0}, "mean_difference": -3.1, "mean_absolute_difference_as_percent_of_the_mean_size": 15.3, "mean_absolute_difference_in_changes_between_members_as_percent_of_their_mean_size": 25.9}, "r2SCAN+rVV10 against r2SCAN": {"on_each_member's_sign": {"agree": 3, "disagree": 0}, "on_each_pair's_order": {"agree": 3, "disagree": 0}, "mean_difference": 0.467, "mean_absolute_difference_as_percent_of_the_mean_size": 2.3, "mean_absolute_difference_in_changes_between_members_as_percent_of_their_mean_size": 7.4}}}, {"quantity": "Griffith's toughness at its least, in MPa√m", "methods_and_checks": ["The work of separation is the energy to part the crystal at a cut, per unit area, and so is the sum of the two new faces' energies. The rigid one moves the two sides apart with no atom relaxed, and the traction is its slope with the opening. r²SCAN relaxed a member in VASP 6.6.1 (a patched build), and any other functional is a single point on its structures, strained to its own lattice but for HSE06 and r²SCAN+rVV10. The main method missed its check against published measurements, most of them taken from abstracts or at second hand: Griffith's toughness was off by 64% (1.3 MPa√m) at the median of 12 measured planes of metallic crystals, and too low in 9, as plastic flow adds to the real one, and the order was right in 60% of the pairs whose measurements differ by over 30%. The plane of lowest toughness was one that is seen to cleave most readily in 36 of 47 crystals."], "members": [{"member": "(1 0 0)", "r2SCAN": 0.76}, {"member": "(1 1 0)", "r2SCAN": 0.79}, {"member": "(1 1 1)", "r2SCAN": 0.74}]}]}